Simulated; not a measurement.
{"formula": "C18H26CuN4O8S2", "space_group": "P-1", "property": "band gap and magnetic moments under pressure", "method": {"name": "r²SCAN+rVV10, from cells of slightly less and more volume with the shape and atoms relaxed, at 0 K", "program": "dft", "known_error": "In our tests of r²SCAN on nine mostly stiff crystals without moments, the gap's dE/d ln V was on average 1.0 eV from the measured one and its dE/dP 7 meV per GPa, though a soft crystal's error per GPa can be many times that, and those tests say nothing of a magnet's slopes."}, "notes": ["Its molecules, chains or layers are only weakly bound to one another, so the modulus, and any slope per GPa, is rough.", "The remaining notes are on the crystal's structure and ground state.", "r²SCAN binds monovalent Cu in oxides too weakly against divalent Cu and the metal, by about 0.1 eV for each Cu atom in our test against measurement. So it makes Cu₂O unstable against CuO and Cu, though the real one is stable.", "Without a U, the gap in r²SCAN+rVV10 of a compound with moments on an open d shell can be several times too narrow.", "r²SCAN+rVV10 can choose the wrong magnetic order, or give one to a crystal that really has none."], "caution": "Some of these results are doubtful; see the notes after them.", "values": {"gap_slope_with_pressure_meV_per_GPa": 1.9, "gap_slope_with_log_volume_eV": -0.04, "least_direct_gap_slope_with_log_volume_eV": 0.01, "log_moment_slope_with_log_volume": null, "hydrostatic_bulk_modulus_GPa": 18.8}, "structure": {"cell": {"a": 6.855, "b": 8.364, "c": 9.419, "alpha": 86.9, "beta": 77.57, "gamma": 83.95}, "sites": [["N", "2i", 0.0182, 0.7746, 0.6172], ["N", "2i", 0.2832, 0.8876, 0.9793], ["H", "2i", -0.0223, 0.4725, 0.3367], ["H", "2i", 0.0465, 0.7824, 0.3914], ["H", "2i", 0.1186, 0.9775, 0.6751], ["H", "2i", 0.1663, 0.3863, 0.4309], ["H", "2i", 0.1721, 0.6243, 0.1257], ["H", "2i", 0.1932, 0.3531, 0.2431], ["H", "2i", 0.1938, 0.3523, 0.0243], ["H", "2i", 0.2161, 0.8949, 0.4558], ["H", "2i", 0.2561, 0.6835, 0.4551], ["H", "2i", 0.3158, 0.886, 0.0803], ["H", "2i", 0.3705, 0.966, 0.913], ["H", "2i", 0.4643, 0.8052, 0.7077], ["H", "2i", 0.483, 0.5374, 0.6073], ["Cu", "1a", 0, 0, 0], ["C", "2i", 0.0259, 0.8793, 0.7152], ["C", "2i", 0.0864, 0.3686, 0.3456], ["C", "2i", 0.1406, 0.7852, 0.471], ["C", "2i", 0.2441, 0.6023, 0.0134], ["C", "2i", 0.2558, 0.4516, 0.957], ["C", "2i", 0.3154, 0.7308, 0.9232], ["C", "2i", 0.3399, 0.4283, 0.8103], ["C", "2i", 0.4054, 0.7062, 0.7777], ["C", "2i", 0.4169, 0.5546, 0.7212], ["O", "2i", 0.0656, 0.1285, 0.1543], ["O", "2i", 0.1378, 0.1858, 0.8091], ["O", "2i", 0.3648, 0.259, 0.5828], ["O", "2i", 0.4978, 0.1294, 0.7857], ["S", "2i", 0.3362, 0.2368, 0.7399]], "relaxed_in": "r²SCAN+rVV10", "starting_structure": "a measured one from the Crystallography Open Database"}, "ground_state": {"method": "r²SCAN+rVV10", "program": "dft", "energy_above_hull_meV_per_atom": 191, "band_gap_eV": 1.38, "magnetic_order": "ferromagnetic", "kind_of_order_is_decided_in_this_method": false}, "notes_on_the_results": {"notes": ["With 2% less and more volume (steps of 0.02 in ln V), and the shape and atoms relaxed, in the same magnetic order, the pressure changes by +0.41 and −0.35 GPa, which is a bulk modulus of 18.8 GPa. Each 1% of volume changes a by 0.55%, b by 0.19% and c by 0.24%, and the angles too.", "The r²SCAN+rVV10 gap changes by +1 meV when squeezed and by −1 meV when stretched, so dE/d ln V is −0.04 eV and dE/dP is 1.9 meV per GPa.", "The least direct gap changes by −1 meV when squeezed and by −1 meV when stretched, so its dE/d ln V is 0.01 eV and its dE/dP is −0.7 meV per GPa. The two sides differ, so that slope is rough.", "The moments are too weak for a slope, at 0.022 μB per atom. From the squeezed cell to the stretched one, the integral of the spin density's size is 0.022, 0.022 and 0.022 μB per atom.", "A slope of under 1 eV in the volume is within the method's error, so even its sign is unsure.", "The remaining notes are on the crystal's structure and ground state.", "Its volume ends 6% smaller than in the measured structure from which it began. The calculation leaves out thermal and zero-point expansion.", "The magnetic order is undecided, since the lowest states are too close to rank with confidence.", "The gap depends on the order: in r²SCAN+rVV10 and on the same k-points, another state, with opposed spins and no net moment, has a gap that is 0.08 eV wider."]}, "run_times": {"this_property": ["r²SCAN+rVV10 relaxation in a fixed cell, 11 runs (59 atoms, 84 k-points, spin-polarised): from 59 s (1 step) to 4.2 min (9 steps) on 16 vCPUs (AMD EPYC), summing to 29 min.", "r²SCAN+rVV10 single point with band energies, 3 runs (59 atoms, 84 k-points, bands at 39 k-points, spin-polarised): 47 to 57 s each on 16 vCPUs (AMD EPYC), summing to 2.6 min.", "Together these used 8.4 vCPU-hours."]}}